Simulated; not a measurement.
{"subject": "Diffusion of Mg in place of Ru, with one Ru vacancy, along the coincidence interface of RuAl(110) with Ti-terminated TiN(111)", "series": ["Vacancies, alone or with a guest, diffusing along the coincidence interface of RuAl(110) with Ti-terminated TiN(111), in which the moving element changes", "Diffusion of Mg in place of Ru, with one Ru vacancy, along interfaces of RuAl (CsCl type), in which the liner or cap changes"], "method": "Plane-wave PAW r²SCAN, at a cutoff of 510 eV, with no spin–orbit coupling, zero-point energy, tunnelling or entropy. The periodic cell has 303 sites and one defect, 8.9 Å from its images. Its size is fixed, as are the atoms at its second interface, 12.9 Å away through the RuAl and 9.5 Å on the other side. The perfect crystal's cell has 128 sites, and meshes that are about as dense. A learned potential proposed the defect's forms and the hops between them, some of several atoms at once, from 4.5 Å into the RuAl, where heights are negative, to 1.0 Å beyond the interface. The guest wasn't tried on the sites of the TiN or inside that, where it may lie lower. An optimiser of ours then relaxed on r²SCAN's forces the forms that might be lowest, and the forms and saddles of the lowest routes, aiming at 0.03 eV/Å, on 3 k-points and with a Gaussian smearing of 0.25 eV. Those runs had no spin. It passed by those of the host's hops that the potential, corrected by the case's DFT results, put about 0.3 eV or more under their route's top. Hops in which atoms pass from site to site in a ring round the cell, or that take an antisite about half its width from the rest of the defect, were left out. Each relaxed hop was traced from end to end, in steps that move no atom by more than about 1 Å, so a short one may have no points but its ends and its top. No frequencies were calculated. Each energy is a single point on 17 k-points, with a search for lower electronic states, extrapolated from a smearing of 0.15 eV. There the program solves a few k-points and interpolates to the rest, and the search's trials take a coarser mesh. The other methods are such single points on r²SCAN's deciding structures, on 17 k-points, scaled to their own volume of RuAl: PBEsol (480 eV, lengths × 0.9975) and RPBE (480 eV, lengths × 1.0131). Lengths, charges and moments are r²SCAN's. A route is a chain of hops that carries Mg on without end, at least partly along the named direction, and its migration barrier is its highest point over that defect's lowest form. A guest and its vacancy or extra atom travel together, within about half the cell's width, so routes on which they part are left out. Of the host's atoms only Ru was sent from site to site, so forms and routes with antisites weren't sought, though any that turned up count. They could raise or lower the barrier. Each migration barrier counts from the lowest state in its own cell, so where the interface binds the mover it can have a higher one than the crystal and still carry more.", "known_errors": "In random cases without a gap, a second search, twice as hard and on another potential, changed the easiest direction's value by 0.03 eV on average (2% of the mean value), and by over 0.1 eV in 4 of 32, and the other direction's by 0.02 eV on average (1% of the mean value), and by over 0.1 eV in 3 of 32. In tests, mostly of metals' grain boundaries, a new search in a cell of about twice the area changed the easiest direction's value by 0.15 eV on average (8% of the mean value), and by over 0.1 eV in 7 of 12, and the other direction's by 0.13 eV on average (6% of the mean value), and by over 0.1 eV in 3 of 11. One ordered boundary or interface at 0 K isn't a real one, which is more disordered and has many routes. ", "lab_check": "This sort missed its lab check, of activation energies along wires' interfaces. Differences between liners or caps were off by 0.39 eV, or 128% of their measured size. Real liners and caps are often amorphous, and ours are crystals.", "clean_interface": {"method": "r²SCAN", "surface_cells_of_wire_and_partner": [13, 21], "angle_between_their_shortest_lattice_vectors_deg": 11.3, "wire_strain_percent": 0, "partner_principal_strains_percent": [1.7, -1.2], "wire_thickness_A": 12.9, "partner_thickness_A": 9.5, "wire_atoms_in_a_full_layer": 26, "wire_atoms_added_at_the_interface": 0, "wires_outer_layers": [{"atoms": 26, "spacing_from_the_partners_first_layer_A": 2.29}], "pairs_across_the_interface": {"Al-N": {"shortest_A": 3.57}, "Al-Ti": {"shortest_A": 2.63, "within_3.37_A": {"pairs_per_nm2": 20.8, "mean_A": 2.97}}, "Ru-N": {"shortest_A": 3.34}, "Ru-Ti": {"shortest_A": 2.37, "within_3.67_A": {"pairs_per_nm2": 28.1, "mean_A": 2.94}}}, "work_of_separation_J_m2": 4.7, "work_of_parting_one_layer_within_the_wire_J_m2": 4.18, "found_by": "learned potentials' searches over translations and the number of the wire's formula units, with the lowest forms relaxed in r²SCAN. The orientation and termination were chosen, and the interface was kept sharp."}, "in_the_perfect_crystal": [{"defect": "Mg in place of Ru, with one Ru vacancy", "searched": {"PET-MAD": {"starts": 20, "forms": 6, "paths": 7}, "r²SCAN": {"forms": 5, "paths": 2, "further_tops_looked_at": 2}}, "forms": [{"form": "A", "Mg": {"neighbours_A": {"Al": [2.74, 2.74, 2.74, 2.74, 2.74, 2.74, 2.74, 2.74], "Ru": [2.88, 2.88, 2.91, 2.91, 2.91, 2.91]}, "next_atom_beyond_those_A": 4.23, "Voronoi_volume_A3": 14.7, "from_the_nearest_Ru_site_A": 0.0, "Bader_charge_e": 1.58}, "emptiest_Ru_site_before_it_was_emptied": {"neighbours_A": {"Al": [2.58, 2.58, 2.58, 2.58, 2.58, 2.58, 2.58, 2.58], "Ru": [2.98, 2.98, 2.98, 2.98, 2.98, 2.98]}, "next_atom_beyond_those_A": 4.22, "Voronoi_volume_A3": 13.3}, "nearest_atom_to_that_site_now_A": 2.57, "Mg_to_that_A": 5.97, "over_the_lowest_form_eV": {"r²SCAN": 0.0}}, {"form": "B", "Mg": {"neighbours_A": {"Al": [2.72, 2.72, 2.72, 2.72, 2.77, 2.77, 2.77, 2.78], "Ru": [2.87, 2.88, 2.88, 2.88, 2.88]}, "next_atom_beyond_those_A": 4.2, "Voronoi_volume_A3": 15.2, "from_the_nearest_Ru_site_A": 0.05, "Bader_charge_e": 1.56}, "emptiest_Ru_site_before_it_was_emptied": {"neighbours_A": {"Al": [2.58, 2.58, 2.58, 2.58, 2.58, 2.58, 2.58, 2.58], "Ru": [2.98, 2.98, 2.98, 2.98, 2.98, 2.98]}, "next_atom_beyond_those_A": 4.22, "Voronoi_volume_A3": 13.3}, "nearest_atom_to_that_site_now_A": 2.6, "Mg_to_that_A": 3.03, "over_the_lowest_form_eV": {"r²SCAN": 0.13}}, {"form": "C", "Mg": {"neighbours_A": {"Al": [2.73, 2.73, 2.74, 2.74, 2.74, 2.74, 2.74, 2.74], "Ru": [2.9, 2.9, 2.91, 2.91, 2.92, 2.92]}, "next_atom_beyond_those_A": 4.22, "Voronoi_volume_A3": 14.7, "from_the_nearest_Ru_site_A": 0.01, "Bader_charge_e": 1.57}, "emptiest_Ru_site_before_it_was_emptied": {"neighbours_A": {"Al": [2.58, 2.58, 2.58, 2.58, 2.58, 2.58, 2.58, 2.58], "Ru": [2.98, 2.98, 2.98, 2.98, 2.98, 2.98]}, "next_atom_beyond_those_A": 4.22, "Voronoi_volume_A3": 13.3}, "nearest_atom_to_that_site_now_A": 2.52, "Mg_to_that_A": 4.21, "over_the_lowest_form_eV": {"r²SCAN": 0.26}}], "main_hops": [{"hop": 1, "between_forms": ["B", "B"], "atoms_that_move_A": [["Mg", 3.07]], "Mg_at_the_top": {"neighbours_A": {"Al": [2.51, 2.51, 2.51, 2.51]}, "next_atom_beyond_those_A": 3.25, "Voronoi_volume_A3": 19.1, "Bader_charge_e": 1.55}, "top_over_its_two_ends_eV": {"r²SCAN": [1.56, 1.56]}, "top_over_the_lowest_form_eV": {"r²SCAN": 1.69}}, {"hop": 2, "between_forms": ["B", "C"], "atoms_that_move_A": [["Ru", 2.95]], "Ru_at_the_top": {"neighbours_A": {"Al": [2.38, 2.38, 2.39, 2.39]}, "next_atom_beyond_those_A": 3.25, "Voronoi_volume_A3": 17.9, "Bader_charge_e": -1.69}, "top_over_its_two_ends_eV": {"r²SCAN": [2.21, 2.09]}, "top_over_the_lowest_form_eV": {"r²SCAN": 2.34}}], "lowest_route_in_any_direction": {"hops_in_a_repeat": 5, "repeat_A": 2.98, "highest_hop": 2, "migration_barrier_eV": {"r²SCAN": 2.34, "PBEsol": 2.45, "RPBE": 2.19}}}], "at_the_interface": [{"defect": "Mg in place of Ru, with one Ru vacancy", "searched": {"PET-MAD": {"starts": 292, "forms": 272, "paths": 890}, "r²SCAN": {"forms": 76, "paths": 40, "further_tops_looked_at": 10}}, "forms": [{"form": "A", "Mg": {"height_A": -3.24, "neighbours_A": {"Al": [2.69, 2.71, 2.72, 2.74, 2.75, 2.77, 2.78, 2.79], "Ru": [2.84, 2.85, 2.92, 2.98, 2.99, 3.01]}, "next_atom_beyond_those_A": 4.14, "Voronoi_volume_A3": 14.8, "from_the_nearest_Ru_site_A": 0.03, "Bader_charge_e": 1.57}, "emptiest_Ru_site_before_it_was_emptied": {"height_A": -3.42, "neighbours_A": {"Al": [2.44, 2.48, 2.54, 2.57, 2.58, 2.59, 2.6, 2.6], "Ru": [2.89, 2.94, 2.97, 2.98, 3.09, 3.16]}, "next_atom_beyond_those_A": 4.13, "Voronoi_volume_A3": 12.9}, "nearest_atom_to_that_site_now_A": 2.32, "Mg_to_that_A": 7.26, "over_the_lowest_form_eV": {"r²SCAN": 0.0}}, {"form": "B", "Mg": {"height_A": -3.31, "neighbours_A": {"Al": [2.68, 2.72, 2.72, 2.73, 2.74, 2.76, 2.77, 2.8], "Ru": [2.82, 2.84, 2.87, 2.9, 2.96, 3.2]}, "next_atom_beyond_those_A": 4.14, "Voronoi_volume_A3": 14.8, "from_the_nearest_Ru_site_A": 0.09, "Bader_charge_e": 1.57}, "emptiest_Ru_site_before_it_was_emptied": {"height_A": -3.43, "neighbours_A": {"Al": [2.43, 2.49, 2.55, 2.58, 2.58, 2.59, 2.59, 2.6], "Ru": [2.91, 2.94, 2.95, 2.98, 3.13, 3.13]}, "next_atom_beyond_those_A": 4.13, "Voronoi_volume_A3": 12.9}, "nearest_atom_to_that_site_now_A": 2.28, "Mg_to_that_A": 5.07, "over_the_lowest_form_eV": {"r²SCAN": 0.09}}, {"form": "C", "Mg": {"height_A": -3.31, "neighbours_A": {"Al": [2.7, 2.71, 2.71, 2.75, 2.76, 2.77, 2.8, 2.82], "Ru": [2.81, 2.84, 2.87, 2.87, 2.92]}, "next_atom_beyond_those_A": 4.15, "Voronoi_volume_A3": 15.1, "from_the_nearest_Ru_site_A": 0.04}, "emptiest_Ru_site_before_it_was_emptied": {"height_A": -1.02, "neighbours_A": {"Ti": [2.4], "Al": [2.5, 2.56, 2.61, 2.65, 2.65, 2.74]}, "next_atom_beyond_those_A": 3.02, "Voronoi_volume_A3": 14.4}, "nearest_atom_to_that_site_now_A": 2.35, "Mg_to_that_A": 3.17, "over_the_lowest_form_eV": {"r²SCAN": 0.42}}, {"form": "D", "Mg": {"height_A": -1.18, "neighbours_A": {"Al": [2.6, 2.61, 2.71, 2.8, 2.81, 2.93], "Ti": [2.65, 3.07, 3.28], "Ru": [2.7, 2.73, 2.81]}, "next_atom_beyond_those_A": 3.7, "Voronoi_volume_A3": 15.5, "from_the_nearest_Ru_site_A": 0.22, "Bader_charge_e": 1.51}, "emptiest_Ru_site_before_it_was_emptied": {"height_A": -3.33, "neighbours_A": {"Al": [2.47, 2.48, 2.54, 2.54, 2.59, 2.6, 2.61, 2.61], "Ru": [2.95, 2.95, 2.98, 2.99, 3.18, 3.18]}, "next_atom_beyond_those_A": 4.09, "Voronoi_volume_A3": 13.1}, "nearest_atom_to_that_site_now_A": 2.47, "Mg_to_that_A": 3.25, "over_the_lowest_form_eV": {"r²SCAN": 0.63}}, {"form": "E", "Mg": {"height_A": -1.23, "neighbours_A": {"Al": [2.63, 2.65, 2.67, 2.71, 2.76, 2.84], "Ti": [2.69, 3.12, 3.37], "Ru": [2.72, 2.79, 2.86, 3.11]}, "next_atom_beyond_those_A": 3.73, "Voronoi_volume_A3": 15.3, "from_the_nearest_Ru_site_A": 0.19, "Bader_charge_e": 1.53}, "emptiest_Ru_site_before_it_was_emptied": {"height_A": -3.29, "neighbours_A": {"Al": [2.49, 2.55, 2.55, 2.56, 2.59, 2.6, 2.61, 2.61], "Ru": [2.94, 2.95, 2.97, 3.02, 3.03, 3.21]}, "next_atom_beyond_those_A": 4.16, "Voronoi_volume_A3": 13.2}, "nearest_atom_to_that_site_now_A": 2.42, "Mg_to_that_A": 4.25, "over_the_lowest_form_eV": {"r²SCAN": 0.71}}, {"form": "F", "Mg": {"height_A": -1.13, "neighbours_A": {"Al": [2.64, 2.64, 2.73, 2.74, 2.79, 2.87], "Ti": [2.66, 3.14, 3.18], "Ru": [2.75, 2.99, 3.01]}, "next_atom_beyond_those_A": 3.54, "Voronoi_volume_A3": 16.1, "from_the_nearest_Ru_site_A": 0.21, "Bader_charge_e": 1.51}, "emptiest_Ru_site_before_it_was_emptied": {"height_A": -3.29, "neighbours_A": {"Al": [2.47, 2.55, 2.56, 2.57, 2.59, 2.6, 2.6, 2.62], "Ru": [2.92, 2.97, 2.99, 3.0, 3.09, 3.13]}, "next_atom_beyond_those_A": 4.16, "Voronoi_volume_A3": 13.2}, "nearest_atom_to_that_site_now_A": 2.47, "Mg_to_that_A": 3.16, "over_the_lowest_form_eV": {"r²SCAN": 1.03}}], "main_hops": [{"hop": 1, "between_forms": ["F", "C"], "atoms_that_move_A": [["Mg", 3.19]], "Mg_at_the_top": {"height_A": -2.04, "neighbours_A": {"Al": [2.49, 2.52, 2.54, 2.56]}, "next_atom_beyond_those_A": 3.08, "Voronoi_volume_A3": 19.4}, "top_over_its_two_ends_eV": {"r²SCAN": [1.42, 2.03]}, "top_over_the_lowest_form_eV": {"r²SCAN": 2.44}}, {"hop": 2, "between_forms": ["one that isn't listed", "one that isn't listed"], "atoms_that_move_A": [["Ru", 3.19]], "Ru_at_the_top": {"height_A": -2.2, "neighbours_A": {"Al": [2.35, 2.4, 2.42, 2.43]}, "next_atom_beyond_those_A": 3.11, "Voronoi_volume_A3": 18.4, "Bader_charge_e": -1.81}, "top_over_the_lowest_form_eV": {"r²SCAN": 3.02}}, {"hop": 3, "between_forms": ["one that isn't listed", "one that isn't listed"], "atoms_that_move_A": [["Ru", 3.1]], "Ru_at_the_top": {"height_A": -2.21, "neighbours_A": {"Al": [2.42, 2.43, 2.44, 2.45]}, "next_atom_beyond_those_A": 3.19, "Voronoi_volume_A3": 19.0}, "top_over_the_lowest_form_eV": {"r²SCAN": 3.08}}, {"hop": 4, "between_forms": ["D", "E"], "atoms_that_move_A": [["Ru", 2.84]], "Ru_at_the_top": {"height_A": -3.32, "neighbours_A": {"Al": [2.36, 2.37, 2.37, 2.4]}, "next_atom_beyond_those_A": 3.23, "Voronoi_volume_A3": 17.6, "Bader_charge_e": -1.79}, "top_over_its_two_ends_eV": {"r²SCAN": [2.53, 2.45]}, "top_over_the_lowest_form_eV": {"r²SCAN": 3.16}}], "lowest_route_along_[001]": {"hops_in_a_repeat": 42, "repeat_A": {"[001]": 17.9, "[1-10]": 4.22}, "highest_hop": 4, "migration_barrier_eV": {"r²SCAN": 3.16, "PBEsol": 3.02, "RPBE": 2.82}}, "lowest_route_along_[1-10]": {"hops_in_a_repeat": 42, "repeat_A": {"[001]": 17.9, "[1-10]": 4.22}, "highest_hop": 4, "migration_barrier_eV": {"r²SCAN": 3.16, "PBEsol": 3.02, "RPBE": 2.82}}}], "result": {"in the perfect crystal": {"migration_barrier_eV": {"r²SCAN": 2.34, "PBEsol": 2.45, "RPBE": 2.19}}, "along [001]": {"migration_barrier_eV": {"r²SCAN": 3.16, "PBEsol": 3.02, "RPBE": 2.82}}, "along [1-10]": {"migration_barrier_eV": {"r²SCAN": 3.16, "PBEsol": 3.02, "RPBE": 2.82}}, "segregation_energy_eV_negative_if_bound": {"r²SCAN": -0.08, "PBEsol": -0.17, "RPBE": -0.11}, "easiest_top_over_the_lowest_state_in_the_perfect_crystal_eV": {"r²SCAN": 3.08, "PBEsol": 2.85, "RPBE": 2.71}, "easiest_direction_less_the_perfect_crystal_eV": {"r²SCAN": 0.81, "PBEsol": 0.57, "RPBE": 0.63}, "agreement": "The methods agree on the sign. In r²SCAN, PBEsol and RPBE the migration barrier is higher along the interface. They span 0.24 eV, or 30% of the largest.", "with_the_segregation_energy_counted": {"about": "That difference plus the segregation energy is the change in the activation energy of the flux that this defect carries, while it's dilute and in equilibrium with the perfect crystal. A strongly bound one soon fills its sites, and then gains less. Another defect may carry more.", "easiest_direction_less_the_perfect_crystal_eV": {"r²SCAN": 0.73, "PBEsol": 0.4, "RPBE": 0.52}, "agreement": "The methods agree on the sign. In r²SCAN, PBEsol and RPBE that flux has a higher activation energy along the interface. They span 0.33 eV, or 45% of the largest."}, "log10_rates": {"about": "The common logarithm of (kT/h) exp(−E/kT), per second, with that migration barrier as E. The prefactor is assumed, and entropies and correlation are left out, so it may be off by a few powers of ten. It's for a defect that is already there.", "at_100_C": {"easiest direction": {"r²SCAN": -29.8, "PBEsol": -27.9, "RPBE": -25.2, "spread": 4.6}, "perfect crystal": {"r²SCAN": -18.7, "PBEsol": -20.2, "RPBE": -16.7, "spread": 3.5}}, "at_400_C": {"easiest direction": {"r²SCAN": -10.5, "PBEsol": -9.5, "RPBE": -8.0, "spread": 2.5}, "perfect crystal": {"r²SCAN": -4.4, "PBEsol": -5.2, "RPBE": -3.2, "spread": 2.0}}}}, "structures": {"of": "Mg in place of Ru, with one Ru vacancy, at the interface, relaxed in r²SCAN", "cell_A": [[-2.9827, 8.4365, 0.0], [-17.8964, -4.2182, 0.0], [0.049, 0.2962, 22.4024]], "interface_at_z_A": 11.2, "symbols": "Al Al Al Al Al Al Al Al Al Al Al Al Al N N N N N N N N N N N N N N N N N N N N N Ti Ti Ti Ti Ti Ti Ti Ti Ti Ti Ti Ti Ti Ti Ti Ti Ti Ti Ti Ti Ti Ru Ru Ru Ru Ru Ru Ru Ru Ru Ru Ru Ru Ru Al Al Al Al Al Al Al Al Al Al Al Al Al Al Al Al Al Al Al Al Al Al Al Al Al Al Al Al Al Al Al Al Al Al Al Al Al Al Al Al Al Al Al Al Al Al Al Al Al Al Al Al Al Al Al Al Al Al Al Al Al Al Al Al Al Ti Ti Ti Ti Ti Ti Ti Ti Ti Ti Ti Ti Ti Ti Ti Ti Ti Ti Ti Ti Ti N N N N N N N N N N N N N N N N N N N N N Ti Ti Ti Ti Ti Ti Ti Ti Ti Ti Ti Ti Ti Ti Ti Ti Ti Ti Ti Ti Ti N N N N N N N N N N N N N N N N N N N N N Ti Ti Ti Ti Ti Ti Ti Ti Ti Ti Ti Ti Ti Ti Ti Ti Ti Ti Ti Ti Ti Ru Ru Ru Ru Ru Ru Ru Ru Ru Ru Ru Ru Ru Ru Ru Ru Ru Ru Ru Ru Ru Ru Ru Ru Ru Ru Ru Ru Ru Ru Ru Ru Ru Ru Ru Ru Ru Ru Ru Ru Ru Ru Ru Ru Ru Ru Ru Ru Ru Ru Ru Ru Ru Ru Ru Ru Ru Ru Ru Ru Ru Ru Ru Mg", "lowest_form_A": [[4.03, -1.59, 21.94], [6.95, -5.81, 21.9], [7.13, -1.67, 21.92], [10.02, -5.96, 21.93], [10.15, -1.69, 21.92], [10.09, 2.45, 22.09], [13.08, -1.67, 21.99], [12.99, 2.6, 22.22], [15.88, -1.57, 22.02], [15.89, 2.76, 22.1], [18.79, -1.5, 21.97], [0.96, -1.46, 21.97], [3.88, -5.7, 21.92], [9.23, -0.11, 18.36], [12.22, -0.7, 18.42], [15.25, -1.31, 18.45], [4.32, -1.76, 18.39], [7.28, -2.34, 18.38], [10.26, -2.91, 18.4], [13.26, -3.51, 18.44], [16.29, -4.15, 18.46], [17.26, 0.86, 18.39], [2.36, -3.97, 18.36], [5.34, -4.56, 18.34], [8.31, -5.13, 18.35], [11.27, -5.74, 18.42], [11.25, 2.1, 18.47], [14.26, 1.48, 18.45], [18.28, -1.94, 18.45], [3.39, -6.77, 18.4], [6.34, -7.37, 18.36], [6.27, 0.48, 18.34], [16.31, 3.66, 18.43], [1.38, -1.17, 18.41], [7.88, 1.0, 19.54], [10.84, 0.4, 19.61], [13.87, -0.18, 19.61], [3.0, -0.6, 19.55], [5.92, -1.18, 19.51], [8.88, -1.78, 19.5], [11.91, -2.39, 19.59], [14.98, -3.02, 19.61], [15.96, 1.95, 19.55], [18.94, 1.32, 19.56], [4.02, -3.47, 19.6], [6.99, -4.0, 19.59], [9.95, -4.54, 19.56], [12.9, -5.14, 19.56], [12.93, 2.61, 19.59], [16.93, -0.79, 19.58], [20.0, -1.41, 19.52], [5.09, -6.22, 19.53], [7.98, -6.8, 19.52], [18.03, -3.61, 19.62], [17.98, 4.23, 19.57], [2.46, -3.58, 21.7], [2.43, 0.59, 21.65], [5.5, -3.69, 21.69], [5.54, 0.42, 21.64], [8.54, -3.8, 21.67], [8.69, 0.41, 21.73], [11.52, -3.85, 21.67], [11.71, 0.44, 21.82], [14.39, -3.86, 21.79], [14.58, 0.6, 21.77], [17.24, -3.67, 21.85], [17.43, 0.62, 21.72], [20.23, -3.58, 21.75], [3.97, 0.22, 1.49], [6.97, -4.03, 1.5], [6.99, 0.16, 1.51], [9.97, -4.06, 1.52], [9.98, 0.14, 1.58], [12.92, -4.04, 1.61], [12.98, 0.18, 1.66], [15.86, -4.0, 1.69], [15.91, 0.23, 1.62], [18.83, -3.95, 1.63], [18.86, 0.26, 1.52], [3.93, -8.17, 1.54], [3.95, -3.97, 1.5], [6.95, -6.12, 3.64], [6.95, -1.92, 3.66], [9.95, -6.13, 3.68], [9.95, -1.92, 3.7], [9.91, 2.31, 3.79], [12.92, -1.9, 3.77], [12.92, 2.32, 3.85], [15.9, -1.9, 3.79], [15.91, 2.32, 3.82], [18.88, -1.9, 3.74], [1.0, -1.88, 3.72], [3.96, -6.12, 3.68], [3.97, -1.9, 3.66], [6.96, -4.02, 5.68], [6.95, 0.21, 5.77], [9.92, -4.0, 5.75], [9.92, 0.22, 5.81], [12.91, -3.98, 5.83], [12.81, 0.2, 5.73], [15.89, -4.01, 5.89], [16.01, 0.2, 5.72], [18.9, -4.04, 5.84], [18.9, 0.18, 5.79], [1.01, 0.2, 5.77], [3.95, -4.03, 5.69], [3.97, 0.19, 5.74], [6.89, -1.85, 7.85], [9.93, -6.14, 7.91], [9.88, -1.86, 7.9], [9.9, 2.35, 8.0], [12.75, -1.96, 8.0], [12.79, 2.45, 8.03], [16.02, -2.03, 8.03], [16.05, 2.37, 8.0], [18.93, -1.96, 7.98], [1.03, -1.96, 7.97], [4.04, -6.16, 7.88], [3.96, -1.92, 7.89], [6.97, -6.14, 7.81], [6.84, 0.27, 9.94], [9.76, -3.88, 9.76], [9.79, 0.3, 10.01], [12.85, -3.87, 10.01], [12.64, 0.26, 10.15], [15.98, -4.04, 10.02], [16.01, 0.18, 10.09], [19.04, -4.12, 10.01], [18.95, 0.07, 9.95], [1.16, 0.12, 9.96], [4.06, -4.14, 9.82], [4.02, 0.16, 9.89], [7.0, -3.98, 9.6], [12.93, 2.6, 12.32], [15.9, 2.08, 12.33], [18.88, 1.52, 12.36], [8.02, 1.02, 12.33], [11.02, 0.41, 12.46], [14.01, -0.18, 12.42], [16.94, -0.8, 12.41], [19.84, -1.4, 12.34], [2.99, -0.59, 12.34], [6.05, -1.19, 12.31], [9.07, -1.77, 12.31], [12.04, -2.37, 12.38], [14.91, -3.01, 12.35], [17.82, -3.6, 12.39], [17.82, 4.25, 12.4], [3.96, -3.33, 12.37], [6.99, -3.98, 12.29], [10.02, -4.66, 12.34], [12.96, -5.27, 12.37], [4.88, -6.21, 12.28], [7.95, -6.8, 12.28], [12.64, 0.96, 13.55], [15.61, 0.38, 13.54], [18.55, -0.21, 13.52], [7.7, -0.67, 13.5], [10.69, -1.27, 13.56], [13.65, -1.85, 13.57], [16.56, -2.46, 13.55], [19.51, -3.05, 13.52], [2.67, -2.24, 13.53], [5.67, -2.86, 13.46], [8.67, -3.47, 13.43], [11.64, -4.07, 13.5], [14.6, -4.68, 13.56], [14.58, 3.18, 13.56], [17.56, 2.59, 13.56], [3.62, -5.04, 13.48], [6.62, -5.67, 13.43], [9.64, -6.29, 13.47], [9.65, 1.54, 13.53], [1.64, 0.56, 13.46], [4.67, -0.07, 13.46], [11.3, 2.08, 14.74], [14.27, 1.5, 14.73], [17.24, 0.92, 14.73], [6.31, 0.49, 14.67], [9.31, -0.12, 14.73], [12.31, -0.71, 14.77], [15.27, -1.33, 14.76], [18.24, -1.92, 14.73], [1.36, -1.1, 14.71], [4.35, -1.73, 14.68], [7.34, -2.36, 14.65], [10.31, -2.94, 14.69], [13.27, -3.53, 14.74], [16.24, -4.13, 14.77], [16.25, 3.71, 14.75], [2.31, -3.92, 14.7], [5.31, -4.54, 14.66], [8.31, -5.15, 14.66], [11.31, -5.76, 14.7], [3.32, -6.74, 14.68], [6.3, -7.35, 14.64], [10.95, 0.43, 15.98], [13.94, -0.18, 16.0], [16.92, -0.79, 15.99], [5.99, -1.2, 15.91], [8.96, -1.8, 15.93], [11.95, -2.4, 15.98], [14.93, -2.99, 16.01], [17.91, -3.6, 15.99], [18.91, 1.42, 15.96], [4.0, -3.41, 15.92], [6.98, -4.01, 15.9], [9.96, -4.61, 15.93], [12.95, -5.2, 15.98], [12.94, 2.63, 16.01], [15.92, 2.03, 15.99], [19.91, -1.4, 15.96], [5.0, -6.22, 15.92], [7.97, -6.82, 15.9], [7.97, 1.02, 15.94], [17.92, 4.23, 15.96], [3.01, -0.59, 15.93], [9.61, 1.56, 17.23], [12.58, 0.98, 17.26], [15.58, 0.35, 17.24], [4.65, -0.06, 17.15], [7.61, -0.66, 17.15], [10.61, -1.25, 17.19], [13.61, -1.86, 17.24], [16.61, -2.46, 17.27], [17.61, 2.54, 17.21], [2.68, -2.3, 17.2], [5.66, -2.87, 17.19], [8.62, -3.46, 17.18], [11.6, -4.05, 17.21], [14.6, -4.67, 17.24], [14.62, 3.16, 17.25], [18.57, -0.28, 17.21], [3.68, -5.09, 17.17], [6.67, -5.68, 17.14], [9.64, -6.27, 17.17], [19.59, -3.08, 17.23], [1.69, 0.54, 17.19], [2.46, -1.86, 1.56], [5.43, -6.1, 1.53], [5.48, -1.91, 1.54], [8.46, -6.15, 1.52], [8.49, -1.95, 1.55], [11.45, -6.18, 1.6], [11.46, -1.94, 1.6], [11.44, 2.28, 1.74], [14.42, -1.91, 1.64], [14.42, 2.35, 1.74], [17.37, -1.87, 1.64], [17.37, 2.38, 1.64], [2.44, -6.06, 1.58], [2.48, 0.22, 3.63], [5.45, -4.01, 3.6], [5.47, 0.2, 3.62], [8.46, -4.03, 3.64], [8.44, 0.18, 3.67], [11.43, -4.03, 3.68], [11.4, 0.19, 3.69], [14.4, -4.01, 3.75], [14.42, 0.21, 3.74], [17.39, -4.0, 3.76], [17.43, 0.22, 3.67], [20.37, -4.0, 3.69], [2.46, -4.0, 3.64], [5.48, -6.12, 5.75], [5.46, -1.92, 5.77], [8.45, -6.12, 5.77], [8.42, -1.91, 5.79], [11.4, -6.1, 5.85], [11.39, -1.9, 5.85], [11.4, 2.34, 5.9], [14.41, -1.82, 5.96], [14.41, 2.24, 5.97], [17.42, -1.93, 5.88], [17.43, 2.3, 5.86], [2.49, -6.15, 5.82], [2.49, -1.92, 5.8], [5.46, -4.03, 7.76], [5.45, 0.24, 7.88], [8.43, 0.21, 7.93], [11.35, -4.01, 7.91], [11.45, 0.25, 7.97], [14.36, -3.93, 8.02], [5.69, -6.14, 10.04], [17.45, -4.08, 8.0], [17.36, 0.16, 7.96], [20.45, -4.03, 7.94], [2.5, -4.07, 7.89], [2.5, 0.17, 7.88], [5.38, -2.0, 10.13], [8.47, -5.98, 10.1], [8.23, -1.85, 10.11], [11.35, -5.99, 10.24], [11.18, -1.86, 10.17], [11.36, 2.44, 10.24], [14.4, -1.78, 10.22], [14.41, 2.2, 10.18], [17.51, -2.0, 10.27], [17.47, 2.21, 10.21], [2.69, -6.24, 10.16], [2.5, -2.02, 10.2], [14.37, 0.2, 7.96]], "top_of_the_easiest_route_A": [[4.03, -1.59, 21.94], [6.95, -5.81, 21.9], [7.13, -1.67, 21.92], [10.02, -5.96, 21.93], [10.15, -1.69, 21.92], [10.09, 2.45, 22.09], [13.08, -1.67, 21.99], [12.99, 2.6, 22.22], [15.88, -1.57, 22.02], [15.89, 2.76, 22.1], [18.79, -1.5, 21.97], [0.96, -1.46, 21.97], [3.88, -5.7, 21.92], [9.23, -0.11, 18.36], [12.22, -0.7, 18.42], [15.25, -1.31, 18.45], [4.32, -1.76, 18.39], [7.28, -2.34, 18.38], [10.26, -2.91, 18.4], [13.26, -3.51, 18.44], [16.29, -4.15, 18.46], [17.26, 0.86, 18.39], [2.36, -3.97, 18.36], [5.34, -4.56, 18.34], [8.31, -5.13, 18.35], [11.27, -5.74, 18.42], [11.25, 2.1, 18.47], [14.26, 1.48, 18.45], [18.28, -1.94, 18.45], [3.39, -6.77, 18.4], [6.34, -7.37, 18.36], [6.27, 0.48, 18.34], [16.31, 3.66, 18.43], [1.38, -1.17, 18.41], [7.88, 1.0, 19.54], [10.84, 0.4, 19.61], [13.87, -0.18, 19.61], [3.0, -0.6, 19.55], [5.92, -1.18, 19.51], [8.88, -1.78, 19.5], [11.91, -2.39, 19.59], [14.98, -3.02, 19.61], [15.96, 1.95, 19.55], [18.94, 1.32, 19.56], [4.02, -3.47, 19.6], [6.99, -4.0, 19.59], [9.95, -4.54, 19.56], [12.9, -5.14, 19.56], [12.93, 2.61, 19.59], [16.93, -0.79, 19.58], [20.0, -1.41, 19.52], [5.09, -6.22, 19.53], [7.98, -6.8, 19.52], [18.03, -3.61, 19.62], [17.98, 4.23, 19.57], [2.46, -3.58, 21.7], [2.43, 0.59, 21.65], [5.5, -3.69, 21.69], [5.54, 0.42, 21.64], [8.54, -3.8, 21.67], [8.69, 0.41, 21.73], [11.52, -3.85, 21.67], [11.71, 0.44, 21.82], [14.39, -3.86, 21.79], [14.58, 0.6, 21.77], [17.24, -3.67, 21.85], [17.43, 0.62, 21.72], [20.23, -3.58, 21.75], [3.94, 0.23, 1.45], [6.97, -4.02, 1.5], [6.99, 0.17, 1.48], [9.97, -4.05, 1.52], [10.01, 0.15, 1.57], [12.92, -4.03, 1.61], [12.98, 0.19, 1.66], [15.86, -3.99, 1.68], [15.91, 0.24, 1.62], [18.82, -3.94, 1.62], [18.84, 0.27, 1.54], [3.92, -8.16, 1.52], [3.94, -3.97, 1.51], [6.95, -6.09, 3.64], [6.96, -1.89, 3.63], [9.93, -6.11, 3.65], [9.95, -1.9, 3.71], [9.93, 2.34, 3.78], [12.91, -1.89, 3.78], [12.91, 2.34, 3.84], [15.9, -1.87, 3.78], [15.91, 2.35, 3.81], [18.86, -1.87, 3.74], [0.98, -1.87, 3.72], [3.95, -6.09, 3.66], [3.95, -1.89, 3.66], [6.95, -4.02, 5.69], [6.93, 0.24, 5.48], [9.92, -3.94, 5.75], [9.88, 0.24, 5.78], [12.9, -3.96, 5.83], [12.9, 0.25, 5.84], [15.89, -3.98, 5.88], [15.9, 0.23, 5.85], [18.89, -4.0, 5.84], [18.88, 0.22, 5.79], [0.98, 0.21, 5.74], [3.95, -3.99, 5.69], [4.0, 0.23, 5.69], [6.85, -2.08, 7.82], [10.01, -5.79, 7.81], [9.79, -1.73, 7.92], [9.85, 2.45, 8.0], [12.9, -1.77, 8.01], [12.89, 2.4, 8.01], [15.9, -1.88, 8.02], [15.93, 2.32, 8.0], [18.93, -1.94, 7.98], [1.01, -1.96, 7.96], [4.02, -6.18, 7.88], [3.95, -1.95, 7.86], [6.95, -6.14, 7.71], [6.79, 0.26, 10.24], [9.93, -3.63, 9.88], [9.62, 0.36, 9.9], [12.86, -3.81, 10.02], [12.81, 0.36, 9.97], [15.93, -3.99, 10.02], [15.88, 0.23, 9.97], [19.04, -4.09, 9.99], [18.95, 0.09, 9.94], [1.15, 0.14, 9.93], [4.02, -4.11, 9.81], [4.04, 0.15, 9.78], [6.78, -3.86, 9.74], [12.93, 2.62, 12.33], [15.9, 2.09, 12.32], [18.88, 1.51, 12.35], [8.04, 0.99, 12.41], [11.03, 0.39, 12.39], [13.99, -0.2, 12.39], [16.92, -0.79, 12.36], [19.84, -1.4, 12.34], [3.01, -0.61, 12.31], [6.05, -1.22, 12.36], [9.08, -1.81, 12.31], [12.04, -2.38, 12.38], [14.91, -3.02, 12.39], [17.81, -3.6, 12.38], [17.83, 4.24, 12.39], [3.97, -3.34, 12.37], [7.0, -4.02, 12.36], [10.07, -4.68, 12.39], [12.98, -5.28, 12.37], [4.91, -6.22, 12.3], [7.98, -6.87, 12.4], [12.63, 0.95, 13.53], [15.6, 0.38, 13.52], [18.54, -0.22, 13.5], [7.71, -0.69, 13.53], [10.69, -1.27, 13.55], [13.65, -1.86, 13.57], [16.57, -2.45, 13.55], [19.51, -3.05, 13.5], [2.67, -2.24, 13.52], [5.67, -2.89, 13.48], [8.68, -3.49, 13.46], [11.65, -4.08, 13.52], [14.6, -4.69, 13.56], [14.58, 3.17, 13.57], [17.56, 2.58, 13.55], [3.62, -5.05, 13.48], [6.63, -5.69, 13.46], [9.65, -6.32, 13.5], [9.68, 1.53, 13.53], [1.65, 0.54, 13.45], [4.68, -0.08, 13.48], [11.3, 2.07, 14.73], [14.27, 1.49, 14.72], [17.24, 0.91, 14.71], [6.32, 0.47, 14.72], [9.33, -0.13, 14.74], [12.31, -0.72, 14.76], [15.27, -1.32, 14.75], [18.24, -1.92, 14.72], [1.36, -1.11, 14.7], [4.35, -1.74, 14.69], [7.35, -2.37, 14.67], [10.32, -2.94, 14.7], [13.27, -3.54, 14.75], [16.24, -4.14, 14.77], [16.25, 3.71, 14.74], [2.31, -3.93, 14.7], [5.32, -4.56, 14.68], [8.32, -5.16, 14.69], [11.31, -5.77, 14.71], [3.32, -6.75, 14.68], [6.29, -7.36, 14.66], [10.96, 0.42, 15.98], [13.94, -0.18, 16.0], [16.92, -0.79, 15.98], [5.99, -1.22, 15.93], [8.97, -1.81, 15.94], [11.96, -2.4, 15.98], [14.93, -2.99, 16.01], [17.91, -3.6, 15.99], [18.91, 1.41, 15.95], [4.0, -3.42, 15.93], [6.98, -4.02, 15.92], [9.96, -4.61, 15.94], [12.95, -5.21, 15.99], [12.95, 2.63, 16.0], [15.92, 2.03, 15.98], [19.9, -1.4, 15.95], [5.0, -6.23, 15.93], [7.97, -6.83, 15.92], [7.98, 1.01, 15.95], [17.92, 4.23, 15.96], [3.0, -0.6, 15.93], [9.62, 1.56, 17.23], [12.59, 0.97, 17.26], [15.58, 0.35, 17.24], [4.65, -0.06, 17.16], [7.62, -0.66, 17.16], [10.61, -1.26, 17.19], [13.61, -1.86, 17.24], [16.61, -2.46, 17.27], [17.61, 2.54, 17.21], [2.68, -2.3, 17.2], [5.66, -2.88, 17.19], [8.62, -3.46, 17.19], [11.6, -4.06, 17.22], [14.6, -4.67, 17.25], [14.62, 3.16, 17.24], [18.57, -0.28, 17.21], [3.67, -5.1, 17.17], [6.67, -5.69, 17.16], [9.64, -6.28, 17.18], [19.59, -3.08, 17.23], [1.68, 0.54, 17.19], [2.45, -1.85, 1.56], [5.43, -6.08, 1.53], [5.48, -1.9, 1.53], [8.45, -6.14, 1.52], [8.49, -1.94, 1.55], [11.45, -6.17, 1.59], [11.47, -1.94, 1.6], [11.44, 2.29, 1.73], [14.41, -1.9, 1.65], [14.41, 2.36, 1.74], [17.36, -1.85, 1.63], [17.37, 2.39, 1.64], [2.43, -6.05, 1.58], [2.47, 0.23, 3.61], [5.45, -3.99, 3.62], [5.42, 0.22, 3.55], [8.45, -4.0, 3.64], [8.48, 0.21, 3.6], [11.43, -4.01, 3.7], [11.44, 0.22, 3.72], [14.4, -3.99, 3.75], [14.42, 0.23, 3.75], [17.38, -3.98, 3.76], [17.39, 0.24, 3.7], [20.36, -3.97, 3.68], [2.45, -3.98, 3.64], [5.45, -6.14, 5.73], [5.47, -1.85, 5.76], [8.49, -6.12, 5.77], [8.38, -1.83, 5.79], [11.4, -6.11, 5.83], [11.4, -1.82, 5.88], [11.39, 2.35, 5.91], [14.4, -1.86, 5.89], [14.41, 2.35, 5.9], [17.39, -1.89, 5.88], [17.4, 2.32, 5.86], [2.48, -6.12, 5.81], [2.48, -1.88, 5.81], [5.41, -4.07, 7.77], [8.41, -3.96, 7.86], [6.88, 0.29, 7.88], [11.42, -3.83, 7.93], [11.34, 0.33, 7.94], [14.38, -3.93, 8.0], [14.39, 0.27, 7.97], [17.42, -4.0, 7.99], [17.4, 0.18, 7.95], [20.43, -4.04, 7.93], [2.48, -4.07, 7.87], [2.52, 0.18, 7.84], [5.32, -1.9, 10.11], [8.18, -1.8, 10.07], [11.19, -5.89, 10.24], [11.26, -1.62, 10.18], [11.29, 2.43, 10.22], [14.38, -1.77, 10.28], [14.4, 2.34, 10.22], [17.5, -1.97, 10.27], [17.45, 2.21, 10.21], [2.72, -6.22, 10.16], [2.48, -1.99, 10.18], [5.79, -6.14, 10.04], [8.48, -5.83, 9.98]]}, "run_times": ["search for forms and paths on the learned potential PET-MAD, 3 runs (302 atoms): 9 to 11,588 s each on 16 vCPUs (AMD EPYC, AMD EPYC 9755).", "r²SCAN relaxations of forms, paths and saddles in the DFT code, 45 runs (302 atoms): 20 to 166 s each on one H100.", "force constants on the learned potential PET-MAD, from which DFT's optimiser starts, 40 runs (302 atoms): 144 to 779 s each on 8 vCPUs (AMD EPYC, AMD EPYC 9755, Intel Xeon).", "search for forms and paths on the learned potential PET-MAD, 17 runs (127 to 302 atoms): 2 to 1,751 s each on 8 vCPUs (AMD EPYC, AMD EPYC 9755, Intel Xeon).", "r²SCAN single point, with a search for lower electronic states, in the DFT code, 15 runs (127 to 302 atoms): 36 to 178 s each on one H100.", "PBEsol stresses of the perfect crystal, for its lattice, in the DFT code (2 atoms): 5 s on 16 vCPUs (AMD EPYC).", "PBEsol single point, with a search for lower electronic states, in the DFT code, 4 runs (127 to 302 atoms): 22 to 53 s each on one H100.", "RPBE stresses of the perfect crystal, for its lattice, in the DFT code (2 atoms): 5 s on 16 vCPUs (AMD EPYC).", "RPBE single point, with a search for lower electronic states, in the DFT code, 4 runs (127 to 302 atoms): 22 to 56 s each on one H100.", "r²SCAN single point, with a search for lower electronic states, in the DFT code (303 atoms): 91 s on one H200.", "PBEsol single point, with a search for lower electronic states, in the DFT code, 2 runs (128 to 303 atoms): 22 to 64 s each on one H200.", "RPBE single point, with a search for lower electronic states, in the DFT code, 2 runs (128 to 303 atoms): 21 to 47 s each on one H200.", "r²SCAN relaxations of forms, paths and saddles in the DFT code, 6 runs (127 atoms): 232 to 789 s each on 8 vCPUs (AMD EPYC 9755).", "r²SCAN single point, with a search for lower electronic states, in the DFT code (128 atoms): 307 s on 16 vCPUs (AMD EPYC)."]}